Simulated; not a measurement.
{"formula": "MnTi5N6", "space_group": "C2/m", "property": "magnetic ground state among collinear orders", "method": {"name": "r²SCAN", "program": "dft", "known_error": "On metals of V to Ni other than oxides and halides in our tests, it told rightly whether a magnet has a net moment or is an antiferromagnet in 82 of 96, made strong magnets' net moments 14% too large on average, and gave moments to 13 of 22 that have no magnetic order. Its competing phases and elements may have used any of our builds. Put on one zero, their energies agreed within 0.13 meV per atom in nine of ten, but about one magnetic run in fifty ended in another state."}, "notes": ["The moments are spins alone, and a site's is that within a sphere whose radius is about 0.4 of its atom's shortest bond.", "A label such as Ti3 counts that element's sites, in the structure's order.", "Plain r²SCAN's moments in the antiferromagnetic metals that we tested were about right where the measured ones are large, but 1 to 2 μB too high where those are about 2 μB or less. Plain r²SCAN also gives moments, small or large, to many metals that have no magnetic order."], "caution": "Some of these results are doubtful; see the notes after them.", "structure": {"cell": {"a": 5.204, "b": 9.005, "c": 5.204, "beta": 109.53}, "sites": [["Mn", "2a", 0, 0, 0], ["Ti", "2d", 0, 0.5, 0.5], ["Ti", "4g", 0, 0.3344, 0], ["Ti", "4h", 0, 0.162, 0.5], ["N", "4i", 0.2547, 0, 0.7485], ["N", "8j", 0.2449, 0.3302, 0.7439]], "relaxed_in": "r²SCAN", "starting_structure": "a calculated one from the Alexandria database"}, "values": {"magnetic_order": "antiferromagnetic", "kind_of_order_is_decided_in_this_method": true, "net_moment_μB_per_formula_unit": 0.0, "site_moments_μB": {"Mn": [3.74, -3.74], "Ti3": [0.09, -0.09, 0.0], "N1": [0.04, -0.04], "N2": [0.03, -0.03]}, "list_of_orders": [{"order": "the ground state's order (spins opposed in 5/8 of the Mn–Mn pairs at 5.20 Å and half at 6.01 Å)", "energy_meV_per_magnetic_atom": -53}, {"order": "spins opposed in 1/4 of the Mn–Mn pairs at 5.20 Å and all at 6.01 Å", "energy_meV_per_magnetic_atom": -49}, {"order": "spins opposed in half of the Mn–Mn pairs at 5.20 Å and all at 6.01 Å", "energy_meV_per_magnetic_atom": -49}, {"order": "spins opposed in 3/4 of the Mn–Mn pairs at 5.20 Å and all at 6.01 Å", "energy_meV_per_magnetic_atom": -44}, {"order": "parallel spins", "energy_meV_per_magnetic_atom": 0}]}, "ground_state": {"method": "r²SCAN", "program": "dft", "energy_above_hull_meV_per_atom": 23}, "notes_on_the_results": {"notes": ["By their coarse meshes of k-points, the list's energies can be several meV off.", "Spins are opposed in 5/8 of the Mn–Mn pairs at 5.20 Å and in half at 6.00 Å.", "This is the lowest state found from seven collinear starts. The list's distances and energies, per Mn, are from rougher runs with fewer k-points, on the structure relaxed from parallel spins. With the two compared states relaxed and with the full k-points, this state lies 51 meV per Mn below parallel spins. The list leaves out further states, from −43 up."]}}